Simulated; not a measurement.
{"formula": "Ce2AuSi3", "space_group": "P-6m2", "property": "Mössbauer parameters", "of": {"nucleus": "197Au"}, "method": {"name": "r²SCAN", "program": "dft", "known_error": "Those of linear gold(I) were 11 to 38% too small, and those of square-planar gold(III) up to 1.9 mm/s off, most of all where the measured one is near zero. These runs use the DFT code's usual PAW data, as the ground state did."}, "notes": ["The hyperfine field rests on the calculated magnetic order, leaves out its orbital and dipolar parts, which can be as large, and isn't given as a value. It has hardly been tested at this nucleus, and may be several times off.", "Spin–orbit coupling is left out, which can move the gradients at and beside Ce and Au. In our tests it moved some heavy elements' by next to nothing, and Bi's in Bi₂Se₃ by over half.", "The gradients are those of the magnetic state, whose order, uneven filling of the orbitals or slight distortion can give a site a gradient or an asymmetry that the structure's symmetry forbids.", "The line was fitted to shifts from −1.47 to +2.45 mm/s, so one outside that range may be further off.", "The remaining notes are on the crystal's structure and ground state.", "r²SCAN leaves the 4f electron of trivalent Ce at the Fermi level, which can make an insulator a metal. A partly filled 4f shell has several states in r²SCAN, and a calculation can end in one that is up to 0.1 eV per atom above the lowest.", "r²SCAN can give a metal moments that are too large, or that the real one lacks, and can choose the wrong order."], "caution": "The crystal's structure or ground state is in some doubt; see the notes after the results.", "structure": {"cell": {"a": 4.202, "c": 8.38}, "sites": [["Ce", "2g", 0, 0, 0.2553], ["Au", "1c", "1/3", "2/3", 0], ["Si", "1d", "1/3", "2/3", 0.5], ["Si", "1e", "2/3", "1/3", 0], ["Si", "1f", "2/3", "1/3", 0.5]], "relaxed_in": "r²SCAN", "starting_structure": "a calculated one, made by putting other elements into a structure from the Materials Project or the Crystallography Open Database and relaxing it with the learned potential PET-OMat"}, "values": {"sites": {"Au": {"isomer_shift_mm_per_s": null, "quadrupole_splitting_mm_per_s": 3.42, "Vzz_1e21_V_per_m2": 32.2, "asymmetry": 0.0, "Vzz_axis": "along c", "contact_hyperfine_field_T": null}}}, "ground_state": {"method": "r²SCAN", "program": "dft", "energy_above_hull_meV_per_atom": 54, "magnetic_order": "antiferromagnetic", "kind_of_order_is_decided_in_this_method": false}, "notes_on_the_results": {"notes": ["The parameters are for atoms at rest. Velocities are for the γ ray of 77.3 keV. The splitting has the sign of eQVzz, for the ground level's tabulated quadrupole moment Q of +547 mb (Stone, IAEA, INDC(NDS)-0833, 2021).", "At Au the isomer shift comes out as +5.09 mm/s.", "At Au the calculation gives a contact hyperfine field of size 1.3 T.", "By Löwdin's projections in the DFT code, Au's d orbitals hold 9.48 electrons, and dxy + dx²−y² − (dxz + dyz)/2 − dz² is −0.08, with z along the axis of Vzz. These counts move charge from anions to cations, so they compare only between sites with like neighbours, and to about 0.03 electron. A positive imbalance makes Vzz more positive, but uneven p orbitals, which aren't counted, often outweigh it.", "The isomer shift is against a source in Pt, from the density at the nucleus by a straight line that is fitted to the measured shifts of 12 sites. It misses those by nearly a fifth of their range, so the shift isn't given as a value.", "The remaining notes are on the crystal's structure and ground state.", "The crystal lies 54 meV per atom above another structure of this formula, one from OQMD in space group Fmmm.", "The magnetic order is undecided, since the lowest states are too close to rank with confidence."]}, "run_times": {"this_property": ["r²SCAN single point with electric field gradients (12 atoms, 720 k-points, spin-polarised): 2.4 min on 16 vCPUs (Intel Xeon).", "r²SCAN single point with electric field gradients on a coarser k-mesh as a check (12 atoms, 360 k-points, spin-polarised): 4.6 min on 4 vCPUs (Intel Xeon).", "r²SCAN single point (12 atoms, 432 k-points, spin-polarised): 10 min on 16 vCPUs (Intel Xeon).", "Together these used 3.6 vCPU-hours."]}}